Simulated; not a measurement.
{"property": "hyperfine couplings of a paramagnetic defect, as ESR and ENDOR would see them", "host": "wurtzite AlN", "formula": "AlN", "defect": "C on a site of Al", "symbol": "C_Al", "charge": 2, "spin_S": "1/2", "method": "Every coupling is calculated by DFT, and not measured, in the plane-wave PAW program VASP 6.6.1 (a patched build), with the tensors as in Szász, Hornos, Marsman and Gali (Phys. Rev. B 88, 075202). Each is under its method's name: the screened hybrid HSE06; DD-PBE0, an unscreened hybrid with a share of 1/ε∞ = 0.236 of exact exchange (with ε∞ from r²SCAN in our DFT code); the meta-GGA r²SCAN; or the GGA PBEsol. With less exact exchange a trapped carrier tends to spread further. The cell has 160 sites, on r²SCAN's lattice from our DFT code, with the Γ point alone, a cutoff of 400 eV and the PAW files Al_GW, C and N. The starting structure and the spin came from an earlier search over sites, shapes and spins, in r²SCAN and HSE06 in our DFT code. HSE06 relaxed it at that spin, aiming at forces under 0.05 eV/Å. Each method was then made self-consistent at that one structure and spin, from HSE06's orbitals. To show the one k-point's error, which is probably smaller in the hybrids, PBEsol was also run on a 2×2×2 Monkhorst–Pack mesh. The contact term includes VASP's perturbative term for the core's polarisation at C and N, which VASP finds with a GGA's potential in every method. It leaves out the frozen core's polarisation at Al. The calculation is scalar-relativistic, with no spin–orbit coupling, and so has no g shift and no orbital term. It has no vibrations either. Nuclear spins, moments and abundances are from EasySpin's table, after Stone (IAEA INDC(NDS)-0658 and 0650).", "lab_check": "For nuclei other than transition-metal guests' own, the method passed its check against 73 measured couplings of 45 centres: HSE06's median error in a coupling's size was 7%, with 65 within 30%. DD-PBE0's was 7%, r²SCAN's 10% and PBEsol's 19%. HSE06's median error in 16 measured quadrupole couplings' sizes was 8%, and 58 of 71 centres had the point group of their source's model. Signs weren't checked, and many of the measured values were read from abstracts or from others' tables. Another 8 measured centres have no finished calculation.", "known_error": "In tests in HSE06 on a few centres, the largest coupling of the atom with the most spin changed by up to 7% in a cell twice as large (5 centres, in SiC, AlN, Si₃N₄ and HfO₂), by up to 3% with a higher cutoff and finer grids (9 centres), and by under 1% when relaxed further (10). In the first two of those tests, weaker couplings changed by up to 11% and 6%. All of those were at the Γ point. For five more centres in smaller cells of InGaZnO₄, In₂O₃ and ZnO, three of them at a mean-value point, the higher cutoff and finer grids changed none by over 4%. In narrower gaps the spin reaches further, and the errors are larger: for Se⁺ in Si, in PBEsol, 512 sites on a mesh changed the nearest Si's coupling by about 20%, and a weaker one by over a factor of two. Each PAW file was tested on a few small radicals or free ions, against all-electron X2C in PySCF in the same functional, with the coupling's operator by our own code. Each isotope below has VASP's error in a for the worst test with s-like spin, and for the worst with pure p or d spin, whose a comes from polarisation alone, where there was such a test. Those errors are percentages of the all-electron HSE06 value, and a positive one lies on the side away from zero. With p or d spin, much of r²SCAN's and PBEsol's difference from HSE06 in a is this error in the core's treatment, so b and the atoms' spins compare the functionals more fairly. The field gradients weren't tested in that way. Quadrupole couplings of B, Zn, Ga, Ge and In may be somewhat off. Searching 47 defects again, with three times the random moves, found a state that was over 0.1 eV lower at 5 of their 154 stable charges (3%), all in oxides.", "definitions": "Couplings are for H = S·A·I, with the state's whole spin S, and include the sign of the isotope's magnetic moment. The isotropic part a is the contact term. The axial part b is half of the dipolar principal value of largest size, so an axial tensor has a + 2b along its axis and a − b across it. At g = 2, 28.0 MHz splits a line by 1 mT. Vzz is the electric field gradient's principal value of largest size, and η is |Vxx − Vyy|/|Vzz|. In the methods other than HSE06, b and Vzz are from the principal values whose axes lie nearest to HSE06's. An atom's spin is the net spin, in electrons, of all the space that is nearer to it than to any other atom, so a vacancy's is shared among its neighbours. The parts by angular momentum are those within its PAW sphere, which misses much of a diffuse orbital and can take in some of a neighbour's. Places are in Å from the defect's middle. They and the axes are in the Cartesian frame of the primitive cell below. A small v is a vacancy.", "notes": ["The quadrupole coupling of Al may be somewhat too small, through its PAW file."], "structure_in_HSE06": {"in_words": "One C lies 0.57 Å from a 4-fold site of Al, with 3 N at 1.41 Å.", "atoms_as_element_x_y_z_spin": ["C 0.00 0.00 0.00 0.00", "N 0.00 0.37 1.36 0.01", "N 1.23 -0.29 -0.64 0.01", "N -1.23 -0.29 -0.64 0.01", "N 0.00 2.62 -0.88 0.83"]}, "spin_on_all_atoms_by_element": {"HSE06": {"Al": 0.01, "C": 0.0, "N": 0.99}, "DD-PBE0": {"Al": 0.01, "C": 0.0, "N": 0.98}, "r²SCAN": {"Al": 0.01, "C": 0.0, "N": 0.99}, "PBEsol": {"Al": 0.02, "C": 0.01, "N": 0.97}, "PBEsol on the mesh": {"Al": 0.02, "C": 0.01, "N": 0.97}}, "isotopes": {"¹³C": {"I": "1/2", "γ/2π_MHz/T": 10.708, "natural_abundance_percent": 1.07, "tests_on_radicals": {"with s-like spin": {"all_electron_a_in_HSE06_MHz": 288, "VASP's_error_percent": {"HSE06": 1, "r²SCAN": 9, "PBEsol": 5}}, "with pure p spin": {"all_electron_a_in_HSE06_MHz": 83.2, "VASP's_error_percent": {"HSE06": 5, "r²SCAN": 40, "PBEsol": 19}}, "VASP's_error_in_b_in_HSE06_percent": 3}}, "¹⁴N": {"I": "1", "γ/2π_MHz/T": 3.078, "Q_barn": 0.02044, "natural_abundance_percent": 99.632, "tests_on_radicals": {"with s-like spin": {"all_electron_a_in_HSE06_MHz": 127, "VASP's_error_percent": {"HSE06": 2, "r²SCAN": 13, "PBEsol": 5}}, "with pure p spin": {"all_electron_a_in_HSE06_MHz": 26.2, "VASP's_error_percent": {"HSE06": 6, "r²SCAN": 67, "PBEsol": 22}}, "VASP's_error_in_b_in_HSE06_percent": 3}}, "²⁷Al": {"I": "5/2", "γ/2π_MHz/T": 11.103, "Q_barn": 0.1466, "natural_abundance_percent": 100.0, "tests_on_radicals": {"with s-like spin": {"all_electron_a_in_HSE06_MHz": 640, "VASP's_error_percent": {"HSE06": -1, "r²SCAN": -5, "PBEsol": 0}}, "with pure p spin": {"all_electron_a_in_HSE06_MHz": -118, "VASP's_error_percent": {"HSE06": 4, "r²SCAN": 11, "PBEsol": -4}}, "VASP's_error_in_b_in_HSE06_percent": 0}}}, "about_the_shells": "No symmetry was imposed on the runs. The approximate point group has those of the crystal's operations that keep the nearby atoms within 0.07 Å (0.2 Å in a flexible network, if its bonds match), and the main spins and their couplings within 15%, in HSE06 or on a mesh if one was run. Spins and tensors are averaged over it, since the supercell and its k-point often have less symmetry than the defect. Where they split like nuclei by more than that, the group found is too low. A shell is the nuclei of one element that lie about as far from the defect's middle and whose principal values match within about 5% of the largest, by symmetry or by chance. Its values are their mean, and its place, neighbours and axis are those of one of them. Only the defect's own atoms, those with the most spin and the most strongly coupled are given, and none that lies nearly as close to the defect's image in the next cell. The values are for one frozen structure, whose spin can be gathered on fewer atoms than ESR finds. A real centre that hops or tunnels between like distortions shows their average, and one on another of the host's sites may differ.", "approximate_point_group": "Cs", "shells": [{"nucleus": "¹³C", "count": 1, "role": "the defect's own", "place_Å": "0.00 0.00 0.00", "from_the_nearest_atom_with_the_most_spin_Å": 2.76, "neighbours": "3 N at 1.41 Å", "spin_on_each_atom": {"HSE06": 0.004, "DD-PBE0": 0.004, "r²SCAN": 0.002, "PBEsol": 0.006, "PBEsol on the mesh": 0.006}, "spin_in_its_sphere_in_HSE06": {"p": -0.003}, "isotropic_a_MHz": {"HSE06": 2.28, "DD-PBE0": 2.36, "r²SCAN": 2.11, "PBEsol": 2.54, "PBEsol on the mesh": 2.36}, "core's_part_of_a_in_HSE06_MHz": 0.67, "axial_b_MHz": {"HSE06": 0.51, "DD-PBE0": 0.51, "r²SCAN": 0.29, "PBEsol": 0.66, "PBEsol on the mesh": 0.65}, "principal_values_in_HSE06_MHz": [3.29, 1.78, 1.76], "axis_of_b_in_HSE06": "0.00 0.95 -0.30"}, {"nucleus": "¹⁴N", "count": 1, "role": "the one with the most spin in HSE06", "place_Å": "0.00 2.62 -0.88", "neighbours": "3 Al at 1.88 to 1.90 Å", "spin_on_each_atom": {"HSE06": 0.831, "DD-PBE0": 0.829, "r²SCAN": 0.807, "PBEsol": 0.719, "PBEsol on the mesh": 0.72}, "spin_in_its_sphere_in_HSE06": {"s": 0.019, "p": 0.52}, "isotropic_a_MHz": {"HSE06": 24.4, "DD-PBE0": 23.9, "r²SCAN": 47.4, "PBEsol": 18.5, "PBEsol on the mesh": 17.7}, "core's_part_of_a_in_HSE06_MHz": -37.2, "axial_b_MHz": {"HSE06": 37.6, "DD-PBE0": 37.5, "r²SCAN": 37.2, "PBEsol": 32.4, "PBEsol on the mesh": 32.4}, "principal_values_in_HSE06_MHz": [99.6, -13.3, -13.1], "axis_of_b_in_HSE06": "0.00 0.94 -0.33", "quadrupole_coupling_eQVzz/h_MHz": {"HSE06": 5.83, "DD-PBE0": 5.83, "r²SCAN": 5.67, "PBEsol": 5.07, "PBEsol on the mesh": 5.07}, "η_in_HSE06": 0.04}, {"nucleus": "²⁷Al", "count": 2, "place_Å": "1.61 3.28 -0.19", "from_the_nearest_atom_with_the_most_spin_Å": 1.88, "neighbours": "4 N at 1.86 to 1.88 Å", "spin_on_each_atom": {"HSE06": 0.001, "DD-PBE0": 0.001, "r²SCAN": -0.002, "PBEsol": 0.002, "PBEsol on the mesh": 0.002}, "spin_in_its_sphere_in_HSE06": {"s": -0.003, "p": -0.005, "d": 0.005}, "isotropic_a_MHz": {"HSE06": -28.9, "DD-PBE0": -28.7, "r²SCAN": -29.9, "PBEsol": -25.2, "PBEsol on the mesh": -24.8}, "axial_b_MHz": {"HSE06": 1.25, "DD-PBE0": 1.25, "r²SCAN": 0.96, "PBEsol": 0.96, "PBEsol on the mesh": 0.99}, "principal_values_in_HSE06_MHz": [-30.5, -29.8, -26.4], "axis_of_b_in_HSE06": "0.89 0.14 0.44", "quadrupole_coupling_eQVzz/h_MHz": {"HSE06": -3.68, "DD-PBE0": -3.68, "r²SCAN": -3.5, "PBEsol": -3.49, "PBEsol on the mesh": -3.4}, "η_in_HSE06": 0.65}, {"nucleus": "²⁷Al", "count": 1, "place_Å": "0.00 2.37 -2.77", "from_the_nearest_atom_with_the_most_spin_Å": 1.9, "neighbours": "4 N at 1.87 to 1.90 Å", "spin_on_each_atom": {"HSE06": 0.003, "DD-PBE0": 0.003, "r²SCAN": 0.0, "PBEsol": 0.003, "PBEsol on the mesh": 0.003}, "spin_in_its_sphere_in_HSE06": {"s": -0.003, "p": -0.005, "d": 0.004}, "isotropic_a_MHz": {"HSE06": -24.9, "DD-PBE0": -24.8, "r²SCAN": -25.9, "PBEsol": -21.9, "PBEsol on the mesh": -21.7}, "axial_b_MHz": {"HSE06": 1.43, "DD-PBE0": 1.43, "r²SCAN": 1.24, "PBEsol": 1.22, "PBEsol on the mesh": 1.22}, "principal_values_in_HSE06_MHz": [-26.7, -25.9, -22.0], "axis_of_b_in_HSE06": "0.00 0.49 0.87", "quadrupole_coupling_eQVzz/h_MHz": {"HSE06": 5.43, "DD-PBE0": 5.43, "r²SCAN": 5.08, "PBEsol": 4.81, "PBEsol on the mesh": 4.74}, "η_in_HSE06": 0.25}, {"nucleus": "¹⁴N", "count": 2, "place_Å": "-1.56 5.05 -0.79", "from_the_nearest_atom_with_the_most_spin_Å": 2.89, "neighbours": "4 Al at 1.87 to 1.91 Å", "spin_on_each_atom": {"HSE06": 0.038, "DD-PBE0": 0.039, "r²SCAN": 0.044, "PBEsol": 0.056, "PBEsol on the mesh": 0.055}, "spin_in_its_sphere_in_HSE06": {"s": 0.002, "p": 0.028}, "isotropic_a_MHz": {"HSE06": 3.58, "DD-PBE0": 3.52, "r²SCAN": 4.44, "PBEsol": 2.34, "PBEsol on the mesh": 2.42}, "core's_part_of_a_in_HSE06_MHz": -2.08, "axial_b_MHz": {"HSE06": 2.25, "DD-PBE0": 2.27, "r²SCAN": 2.58, "PBEsol": 3.02, "PBEsol on the mesh": 2.97}, "principal_values_in_HSE06_MHz": [8.08, 1.33, 1.32], "axis_of_b_in_HSE06": "-0.55 0.84 0.02", "quadrupole_coupling_eQVzz/h_MHz": {"HSE06": 0.06, "DD-PBE0": 0.07, "r²SCAN": 0.11, "PBEsol": 0.2, "PBEsol on the mesh": 0.19}}, {"nucleus": "²⁷Al", "count": 2, "place_Å": "3.12 5.94 -0.19", "from_the_nearest_atom_with_the_most_spin_Å": 4.61, "neighbours": "4 N at 1.89 to 1.90 Å", "spin_on_each_atom": {"HSE06": 0.004, "DD-PBE0": 0.004, "r²SCAN": 0.004, "PBEsol": 0.005, "PBEsol on the mesh": 0.005}, "spin_in_its_sphere_in_HSE06": {"s": 0.001, "p": 0.002, "d": 0.001}, "isotropic_a_MHz": {"HSE06": 4.51, "DD-PBE0": 4.67, "r²SCAN": 5.28, "PBEsol": 4.28, "PBEsol on the mesh": 4.57}, "axial_b_MHz": {"HSE06": 1.16, "DD-PBE0": 1.17, "r²SCAN": 1.31, "PBEsol": 1.54, "PBEsol on the mesh": 1.52}, "principal_values_in_HSE06_MHz": [6.83, 3.36, 3.34], "axis_of_b_in_HSE06": "0.82 0.45 0.36", "quadrupole_coupling_eQVzz/h_MHz": {"HSE06": 1.65, "DD-PBE0": 1.65, "r²SCAN": 1.62, "PBEsol": 1.59, "PBEsol on the mesh": 1.51}, "η_in_HSE06": 0.65}, {"nucleus": "²⁷Al", "count": 1, "place_Å": "0.00 5.92 -0.19", "from_the_nearest_atom_with_the_most_spin_Å": 3.37, "neighbours": "4 N at 1.88 to 1.90 Å", "spin_on_each_atom": {"HSE06": -0.001, "DD-PBE0": -0.001, "r²SCAN": -0.001, "PBEsol": 0.0, "PBEsol on the mesh": 0.0}, "isotropic_a_MHz": {"HSE06": 0.83, "DD-PBE0": 0.87, "r²SCAN": 0.72, "PBEsol": 0.61, "PBEsol on the mesh": 0.13}, "axial_b_MHz": {"HSE06": 0.59, "DD-PBE0": 0.59, "r²SCAN": 0.61, "PBEsol": 0.56, "PBEsol on the mesh": 0.61}, "principal_values_in_HSE06_MHz": [2.01, 0.28, 0.19], "axis_of_b_in_HSE06": "0.00 0.94 0.33", "quadrupole_coupling_eQVzz/h_MHz": {"HSE06": 1.81, "DD-PBE0": 1.81, "r²SCAN": 1.78, "PBEsol": 1.75, "PBEsol on the mesh": 1.66}, "η_in_HSE06": 0.09}, {"nucleus": "²⁷Al", "count": 2, "place_Å": "-1.53 -2.25 -0.15", "from_the_nearest_atom_with_the_most_spin_Å": 5.15, "neighbours": "4 N at 1.85 to 2.04 Å", "spin_on_each_atom": {"HSE06": 0.0, "DD-PBE0": 0.0, "r²SCAN": 0.0, "PBEsol": 0.0, "PBEsol on the mesh": 0.001}, "isotropic_a_MHz": {"HSE06": -1.67, "DD-PBE0": -1.67, "r²SCAN": -1.81, "PBEsol": -1.75, "PBEsol on the mesh": -1.23}, "axial_b_MHz": {"HSE06": 0.27, "DD-PBE0": 0.27, "r²SCAN": 0.27, "PBEsol": 0.23, "PBEsol on the mesh": 0.26}, "principal_values_in_HSE06_MHz": [-1.95, -1.92, -1.13], "axis_of_b_in_HSE06": "0.18 0.95 -0.24", "quadrupole_coupling_eQVzz/h_MHz": {"HSE06": 12.5, "DD-PBE0": 12.5, "r²SCAN": 12.0, "PBEsol": 12.0, "PBEsol on the mesh": 12.0}, "η_in_HSE06": 0.26}], "agreement_between_methods": {"about": "Each is against HSE06. The overlap is 1 − Σ|s − s′|/Σ(|s| + |s′|) over all atoms, and is 1 where their spins are the same. The counts and the mean are over the shells above that have a principal value of 5 MHz or more in HSE06, and the mean is of the changes' sizes, in the principal value whose axis lies nearest to that of HSE06's largest. DD-PBE0 has nearly HSE06's share of exact exchange in this host, so their agreement is little test.", "DD-PBE0": {"overlap_of_the_atoms'_spins": 1.0, "shells_with_the_same_sign_of_a": "5 of 5", "same_strongest_shell": true, "mean_change_in_the_largest_principal_value_percent": 1}, "r²SCAN": {"overlap_of_the_atoms'_spins": 0.97, "shells_with_the_same_sign_of_a": "5 of 5", "same_strongest_shell": true, "mean_change_in_the_largest_principal_value_percent": 13}, "PBEsol": {"overlap_of_the_atoms'_spins": 0.89, "shells_with_the_same_sign_of_a": "5 of 5", "same_strongest_shell": true, "mean_change_in_the_largest_principal_value_percent": 11}}, "host_crystal": {"space_group": "P6_3mc", "primitive_cell_Å": ["3.1071 0.0000 0.0000", "-1.5536 2.6908 0.0000", "0.0000 0.0000 4.9789"], "supercell_matrix": [[-4, 0, 0], [1, -2, 2], [2, 5, 0]], "nearest_image_Å": 12.4}, "run_times": ["a rough start in PBEsol or PBEsol+U, an HSE06 relaxation, and the couplings in HSE06 and then in the three other methods, and in PBEsol on a mesh, in VASP (160 atoms): 3,251 s on 16 vCPUs (AMD EPYC)."]}